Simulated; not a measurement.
{"formula": "WF5", "space_group": "C2/c", "property": "magnetic ordering temperature, exchange couplings and magnons", "method": {"name": "r²SCAN+U+rVV10 (U = 3 eV on W) fit to collinear orders' energies, with a classical Monte Carlo", "program": "The DFT code and UppASD 6.0.2", "known_error": "On oxides and fluorides with a U it was mostly too low, and came within a quarter of the measured ordering temperature for 7 of 9 in our first test but only 1 of 11 in a second, where it gave 0.1 to 2 times the measured one, and it was far too high for a ferromagnetic iodide."}, "notes": ["These values belong to the calculated collinear order, which may well not be the real one, and another order would have others.", "The couplings are from the energies of collinear orders, with the relaxed crystal held. 19 runs were made, in cells of up to 24 atoms. The k-meshes have 30 to 60 points.", "The model leaves out anisotropy, which can hold a collinear order against a small gain.", "The Curie–Weiss temperature is much rougher than an ordering temperature, and can have the wrong sign where couplings compete.", "A coupling's neighbours are the number of such pairs that an atom of its first site has, on average.", "With the same couplings, quantum spins S would have mean-field and Curie–Weiss temperatures (S + 1)/S times as large as these classical ones.", "With a U the couplings and magnons may still be too strong. Classical spins order too low, which can hide that in the temperature.", "The values leave out spin–orbit coupling.", "The remaining notes are on the crystal's structure and ground state.", "The magnetic orders were compared without spin–orbit coupling, which is strong on W, and can change which is lowest.", "r²SCAN+U+rVV10 can choose the wrong magnetic order, or give one to a crystal that really has none.", "A U can give moments to a compound with one d electron that really has none, as it does the metal SrVO₃, and VO₂, whose ions really pair."], "caution": "Some of these results are doubtful; see the notes after them.", "values": {"curie_temperature_K": null, "mean_field_temperature_K": null, "curie_weiss_temperature_K": 6.6, "model_keeps_the_order": false, "magnon_bandwidth_meV": null, "mean_spins_with_what_they_induce_μB": {"W": 1.0}, "chief_couplings": [{"pair": "W–W", "distance_Å": 3.77, "neighbours": 2, "J_meV": 1.07}, {"pair": "W–W", "distance_Å": 4.77, "neighbours": 2, "J_meV": -0.16}, {"pair": "W–W", "distance_Å": 5.32, "neighbours": 4, "J_meV": 0.01}, {"pair": "W–W", "distance_Å": 5.35, "neighbours": 4, "J_meV": 0.01}, {"pair": "W–W", "distance_Å": 6.08, "neighbours": 4, "J_meV": 0.01}, {"pair": "W–W", "distance_Å": 7.53, "neighbours": 2, "J_meV": -0.09}]}, "structure": {"cell": {"a": 9.582, "b": 4.77, "c": 7.531, "beta": 113.71}, "sites": [["W", "4a", 0, 0, 0], ["F", "4e", 0, 0.1538, 0.25], ["F", "8f", 0.0956, 0.3183, 0.9558], ["F", "8f", 0.1934, 0.1394, 0.6391]], "relaxed_in": "r²SCAN+U+rVV10 (U = 3 eV on W)", "starting_structure": "a calculated one from the Materials Project"}, "ground_state": {"method": "r²SCAN+U+rVV10", "program": "dft", "energy_above_hull_meV_per_atom": 56, "magnetic_order": "ferromagnetic", "kind_of_order_is_decided_in_this_method": false}, "notes_on_the_results": {"notes": ["They are fitted to E = −Σ J e·e over pairs of unit vectors, so a positive J favours parallel spins. There are 9 couplings, out to 7.5 Å, which take in those of longer bonds. Of the couplings, 2 are too small to tell from none, and taken as none. The fit misses the energies by 0.00 meV per spin, where those energies span 2.5 meV per spin. One of the orders lies 0.27 meV per spin below the calculated order.", "All of one atom's couplings add up to: W +1.71 meV.", "Cooled in UppASD, the model ends in a spiral or canted state, 0.27 meV per spin below this order. That gain is 24.1% of the cooled state's energy. In that state the W–W pairs at 4.77 Å that are parallel in this order have a mean cosine of −1.00, and the W–W pairs at 6.08 Å that are parallel in this order have a mean cosine of −1.00.", "In a classical Monte Carlo (UppASD) the cooled state orders at 2.3 K, against 8.7 K in mean field. Since that state isn't the collinear order that was calculated, neither of its temperatures is given as a value. In one direction its order has next to no stiffness, since its layers or chains are hardly coupled or since couplings cancel, and a lone layer or chain of such spins never quite orders. So the Monte Carlo's figure is only an estimate: the temperature at which the order spreads across the finite sample that was simulated, or across one of its layers. Whether and where the real crystal orders would depend on its anisotropy and on quantum fluctuations, which are left out.", "The remaining notes are on the crystal's structure and ground state.", "The crystal's relaxation moved far from the starting structure.", "Another structure of this formula, one built by analogy with a form of MoF₅, in space group C2/m, lies 53 meV per atom below the crystal.", "The magnetic order is undecided, since the lowest states are too close to rank with confidence.", "The gap depends on the order: in r²SCAN+U+rVV10 and on the same k-points, another state, with opposed spins and no net moment, has a gap that is 0.06 eV wider.", "The gap in r²SCAN+U+rVV10 may be too narrow, but a U on Mo or W can also open a gap in a crystal that is really a metal."]}, "run_times": {"this_property": ["r²SCAN+U+rVV10 single point, 18 runs (spin-polarised): from 8 s (12 atoms, 60 k-points) to 16 s (24 atoms, 36 k-points) on 16 vCPUs (AMD EPYC), summing to 3.2 min.", "r²SCAN+U+rVV10 single point (12 atoms, 60 k-points, spin-polarised): 12 s on 4 vCPUs (AMD EPYC).", "UppASD, classical Heisenberg Monte Carlo temperature scan with the model's ground state (2 spins and 18 couplings per cell, supercells of some thousands of spins): 45 s on 16 vCPUs (AMD EPYC).", "Together these used 65 vCPU-minutes."]}}